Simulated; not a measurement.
{"formula": "La8Sb3PTe4", "space_group": "R-3m", "property": "Mössbauer parameters", "of": {"nucleus": "121Sb"}, "method": {"name": "r²SCAN+rVV10", "program": "dft", "known_error": "In our tests its isomer shifts missed 16 measured ones by 0.5 mm/s on average, and its quadrupole couplings missed 83 measured ones of various elements, three of them Sb's, by 10% in the median."}, "notes": ["The parameters are for atoms at rest. Velocities are for the γ ray of 37.13 keV. The coupling is eQVzz, for the ground level's tabulated quadrupole moment Q of −543 mb (Stone, IAEA, INDC(NDS)-0833, 2021).", "The isomer shift is against InSb, from the density at the nucleus by a straight line that is fitted to the measured shifts of 16 sites. In our tests that line put InSb itself at +0.47 mm/s, and not at zero. How well it ranks similar crystals hasn't been tested.", "Spin–orbit coupling is left out, which can move the gradients at and beside Sb and Te. In our tests it moved some heavy elements' by next to nothing, and Bi's in Bi₂Se₃ by over half."], "structure": {"cell": {"a": 9.086, "c": 22.441}, "sites": [["La", "6c", 0, 0, 0.2474], ["La", "18h", 0.1596, 0.8404, 0.5772], ["Sb", "9d", 0.5, 0, 0.5], ["P", "3b", 0, 0, 0.5], ["Te", "3a", 0, 0, 0], ["Te", "9e", 0.5, 0, 0]], "relaxed_in": "r²SCAN+rVV10", "starting_structure": "a calculated one from the Alexandria database"}, "values": {"sites": {"Sb": {"isomer_shift_mm_per_s": 1.19, "quadrupole_coupling_mm_per_s": -0.62, "Vzz_1e21_V_per_m2": 1.42, "asymmetry": 0.28, "Vzz_axis": "at 49° to its shortest bond (to La)"}}}, "ground_state": {"method": "r²SCAN+rVV10", "program": "dft", "energy_above_hull_meV_per_atom": 16, "magnetic_order": "none"}, "notes_on_the_results": {"notes": ["By Löwdin's projections, Sb's valence shell holds 1.51 s and 3.88 p electrons, of which the p orbital along the axis of Vzz holds 1.30 electrons, and the two across it 1.29 each on average. These counts move charge from anions to cations, so they compare only between sites with like neighbours, and to about 0.03 electron. In our tests an imbalance of under 0.2 electron followed the gradient poorly. In a few test crystals an s electron was worth about −19 mm/s of shift, and a p electron +1."]}, "run_times": {"this_property": ["r²SCAN+rVV10 single point with electric field gradients, 2 runs (16 atoms): 19 s (6×6×6 k-mesh) and 22 s (7×7×7 k-mesh) on 16 vCPUs (AMD EPYC).", "r²SCAN+rVV10 single point (16 atoms, 432 k-points): 46 s on 16 vCPUs (AMD EPYC).", "Together these used 23 vCPU-minutes."]}}